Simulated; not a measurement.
{"formula": "BaF2", "space_group": "P6_3/mmc", "property": "lattice thermal conductivity", "of": {"temperature_K": 300}, "method": {"name": "harmonic phonons by finite displacements in r²SCAN", "program": "Our DFT code for the forces and phonopy 4.13 for the interpolation, with our own scripts for the force constants and sums", "known_error": "In our tests of r²SCAN, 11 of 136 crystals with a measured structure had an imaginary mode, and in 7 crystals whose lowest mode was at 20i to 73i cm⁻¹, VASP's lay within 9 cm⁻¹ of it."}, "notes": ["The remaining notes are on the crystal's structure and ground state.", "A real form can lie above another if it is made at high pressure or temperature. DFT can also misrank two forms, as r²SCAN puts rutile above anatase, and hcp Co above bcc.", "The gap of a halide in r²SCAN is typically 25 to 35% too narrow, by our tests."], "caution": "Some of these results are doubtful; see the notes after them.", "structure": {"cell": {"a": 4.403, "c": 6.009}, "sites": [["Ba", "2c", "1/3", "2/3", 0.25], ["F", "2a", 0, 0, 0], ["F", "2d", "1/3", "2/3", 0.75]], "relaxed_in": "r²SCAN", "starting_structure": "a calculated one from the Materials Project"}, "values": {"conductivity_W_per_m_K": null}, "ground_state": {"method": "r²SCAN", "program": "our DFT code", "energy_above_hull_meV_per_atom": 95, "magnetic_order": "none"}, "notes_on_the_results": {"notes": ["No conductivity was calculated, since the Boltzmann equation needs every phonon to be real.", "There are imaginary modes at 9 of the 12 wavevectors that were calculated. The lowest calculated mode is 109i cm⁻¹ at M. It has 100% of its kinetic energy on F. F moves furthest. So the crystal would distort at 0 K, unless zero-point motion prevents it. Heat can make such a structure stable, which harmonic phonons can't show.", "The remaining notes are on the crystal's structure and ground state.", "The crystal lies 95 meV per atom above another structure of this formula, a measured one (COD 9009004) in space group Fm-3m."]}, "run_times": {"this_property": ["Our DFT code, r²SCAN single point, 16 runs: from 6 s (6 atoms, 192 k-points) to 24 s (12 atoms, 96 k-points) on 4 vCPUs (AMD EPYC), summing to 4.5 min.", "Our DFT code, r²SCAN single point, 29 runs (24 atoms, 48 k-points): 10 to 18 s each on 16 vCPUs (AMD EPYC), summing to 6.3 min.", "Our DFT code, r²SCAN DFPT permittivity and Born charges with their ground state (6 atoms, 100 k-points, further k-points of its own for the field's response): 14 s on 4 vCPUs (AMD EPYC).", "phonopy, phonon spectrum and thermal properties from given force constants (6 atoms): 2 s on 4 vCPUs (AMD EPYC).", "phonopy, phonon density of states from given force constants (6 atoms): 2 s on 4 vCPUs (AMD EPYC).", "Together these used 2.0 vCPU-hours."]}}